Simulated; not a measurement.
{"formula": "P", "space_group": "P-1", "property": "Seebeck coefficient against doping and temperature", "of": {"carriers": "holes"}, "method": {"name": "Boltzmann equation at a constant relaxation time, on HSE06's bands with spin–orbit coupling, as our own script fitted them to its levels and r²SCAN's", "program": "The DFT code and BoltzTraP2 26.3.1", "known_error": "In our only tests with gaps over 1 eV in r²SCAN, on three oxides and TiCoSb, whose gaps reach 2.2 eV, it fell short of all 14 measured coefficients, typically by a third. Our checks add no k-points between the lines that a note describes, so a value can occasionally be off by several times what they show, above all where many bands cross near an edge, as in a supercell."}, "notes": ["Each mass is that of one parabolic band with as many holes and the same conductivity or Seebeck coefficient.", "The values without an axis are for grains of all orientations side by side. In so low a symmetry the axes are the conductivity's principal ones, which are found anew at each doping and temperature.", "While one sign of carrier conducts, the coefficient depends on how the relaxation time changes with energy, and not on its length. The second set of values has scattering in proportion to the density of states, which in doped crystals missed measurements by more, nearly always falling short, and sometimes had the wrong sign.", "The highest power factor is sought among the dopings of 10¹⁷ to 10²¹ per cm³ that give the coefficient the carriers' own sign, and leave the Fermi level within 0.5 eV of the gap.", "Doping only moves the Fermi level in the static crystal's bands, which is crude at 10²¹ per cm³. Phonon drag and polarons are left out, and whether the crystal can be so doped or so heated isn't calculated.", "The remaining notes are on the crystal's structure and ground state.", "The gap in r²SCAN+rVV10 is typically 20 to 30% too narrow, by our tests."], "values": {"net_doping_per_cm3": [1e+18, 1e+19, 1e+20, 1e+21], "seebeck_coefficient_microvolt_per_K": {"300 K": [551, 356, 184, 57], "600 K": [665, 467, 274, 105], "900 K": [721, 522, 326, 143]}, "seebeck_coefficient_with_scattering_by_density_of_states_microvolt_per_K": {"300 K": [462, 266, 93, 4], "600 K": [575, 377, 187, 39], "900 K": [642, 444, 249, 79]}, "seebeck_coefficient_by_axis_microvolt_per_K": {"best conducting": {"300 K": [538, 343, 170, 50], "600 K": [650, 452, 260, 95], "900 K": [708, 509, 313, 132]}, "second": {"300 K": [546, 350, 175, 77], "600 K": [658, 460, 270, 128], "900 K": [736, 539, 346, 165]}, "third": {"300 K": [639, 443, 258, 49], "600 K": [716, 517, 316, 96], "900 K": [732, 533, 332, 135]}}, "conductivity_over_relaxation_time_1e18_per_ohm_m_s": {"300 K": [0.03, 0.29, 2.7, 17], "600 K": [0.02, 0.2, 1.9, 14], "900 K": [0.015, 0.15, 1.4, 11]}, "conductivity_over_relaxation_time_by_axis_1e18_per_ohm_m_s": {"best conducting": {"300 K": [0.054, 0.54, 4.7, 27], "600 K": [0.033, 0.33, 3.1, 21], "900 K": [0.023, 0.23, 2.2, 17]}, "second": {"300 K": [0.025, 0.25, 2.2, 14], "600 K": [0.016, 0.16, 1.5, 12], "900 K": [0.012, 0.12, 1.2, 10]}, "third": {"300 K": [0.0095, 0.097, 1.1, 12], "600 K": [0.012, 0.12, 1.2, 9.4], "900 K": [0.01, 0.1, 0.97, 7.6]}}, "fermi_level_below_the_valence_band_top_eV": {"300 K": [-0.1, -0.04, 0.04, 0.16], "600 K": [-0.27, -0.15, -0.03, 0.13], "900 K": [-0.47, -0.29, -0.11, 0.1]}, "conductivity_mass_in_electron_masses": {"300 K": [0.95, 0.96, 1.1, 1.6], "600 K": [1.4, 1.4, 1.4, 2.0], "900 K": [1.9, 1.9, 2.0, 2.5]}, "seebeck_mass_in_electron_masses": {"300 K": [1.6, 1.6, 1.8, 1.9], "600 K": [1.9, 1.9, 1.9, 1.9], "900 K": [1.9, 1.9, 1.9, 1.9]}, "highest_power_factor_over_relaxation_time_1e10_W_per_m_K2_s": {"300 K": 10, "600 K": 19, "900 K": 25}, "doping_at_that_power_factor_per_cm3": {"300 K": 2e+20, "600 K": 4e+20, "900 K": 6e+20}, "seebeck_coefficient_at_that_power_factor_microvolt_per_K": {"300 K": 131, "600 K": 171, "900 K": 180}, "gap_of_these_bands_eV": 2.34}, "structure": {"cell": {"a": 7.134, "b": 11.684, "c": 12.376, "alpha": 105.01, "beta": 107.13, "gamma": 96.34}, "sites": [["P", "2i", 0.0042, 0.4296, 0.3366], ["P", "2i", 0.0362, 0.9495, 0.4209], ["P", "2i", 0.0379, 0.1029, 0.3457], ["P", "2i", 0.0369, 0.4732, 0.7955], ["P", "2i", 0.0467, 0.9887, 0.8463], ["P", "2i", 0.0822, 0.4172, 0.0656], ["P", "2i", 0.1193, 0.8342, 0.9082], ["P", "2i", 0.181, 0.2699, 0.1344], ["P", "2i", 0.2305, 0.6585, 0.3328], ["P", "2i", 0.2344, 0.8273, 0.6478], ["P", "2i", 0.2422, 0.7243, 0.7733], ["P", "2i", 0.2506, 0.1858, 0.6565], ["P", "2i", 0.2574, 0.7756, 0.2233], ["P", "2i", 0.2898, 0.3689, 0.3291], ["P", "2i", 0.2981, 0.2406, 0.8481], ["P", "2i", 0.3635, 0.0808, 0.9054], ["P", "2i", 0.3842, 0.6705, 0.089], ["P", "2i", 0.4038, 0.499, 0.129], ["P", "2i", 0.4627, 0.5449, 0.3249], ["P", "2i", 0.4889, 0.9737, 0.7723], ["P", "2i", 0.489, 0.0825, 0.65]], "relaxed_in": "r²SCAN+rVV10", "starting_structure": "a calculated one from the Materials Project"}, "ground_state": {"method": "r²SCAN+rVV10", "program": "dft", "energy_above_hull_meV_per_atom": 0, "magnetic_order": "none"}, "notes_on_the_results": {"notes": ["The bands are r²SCAN's, corrected by a fit to HSE06's own levels at 34 k-points. Near the edges the fit misses a point that is left out of it by about 6 meV, on average.", "The bands have a gap of 2.34 eV, against a gap of 1.84 eV in r²SCAN with spin–orbit coupling.", "Within 0.3 eV of their top, the valence bands have maxima at the zone-boundary point k = (0, 0.5, 0) (one valley), at a point near k = (0.13, 0.25, −0.08) (2 valleys, 0.11 eV lower), at a point near k = (0.1, 0.31, 0.06) (2 valleys, 0.16 eV lower), at the zone-boundary point k = (0.5, 0, −0.5) (one valley, 0.21 eV lower) and further off at other points. Here k is in the reciprocal axes of the conventional cell. Valleys with a barrier of under 15 meV between them count as one. Where two bands cross, the interpolation can make the crossing look like a valley.", "The sums count the calculated bands' states within 1.2 eV of the band edges, with BoltzTraP2's limit on the Fermi function's argument (fd._FD_XMAX) set to 60. For the second set, our script finds the mean squared velocity at each energy in bins of 0.005 meV, on up to eight randomly shifted k-meshes.", "BoltzTraP2 interpolated the bands from 3,636 k-points that symmetry leaves distinct, and misses further points near the edges by about 1 meV. The crystal's lattice planes lie up to 11.3 Å apart, so each k-point near a band edge was put on a line of 16 across the zone, at right angles to those planes. As a check, the sums were repeated with lines of half as many, and with a Fourier series that is smoother from one line to the next, each time with other random shifts. That changes the given tables of Seebeck coefficients and conductivities by 2% or less, with a coefficient's size taken as at least 86 μV/K and at most 500."]}, "run_times": {"this_property": ["r²SCAN single point, 2 runs (42 atoms): 10 s (12 k-points) and 19 s (48 k-points) on 16 vCPUs (AMD EPYC).", "r²SCAN single point with band energies, 4 runs (42 atoms, 12 k-points): from 16 s (bands at 15 k-points) to 51 s (bands at 74 k-points) on 16 vCPUs (AMD EPYC), summing to 2.4 min.", "r²SCAN+SOC single point with band energies, 61 runs (42 atoms, 12 k-points): from 41 s (bands at 4 k-points) to 34 min (bands at 63 k-points) on 16 vCPUs, summing to 4.8 h.", "Gaussian-process model of a hybrid's correction to the bands, 3 runs: 5 to 7 s each on 4 vCPUs (Intel Xeon), summing to 17 s.", "HSE06+SOC single point with band energies, 5 runs (42 atoms, 6 k-points, bands at 6 k-points, light settings): 4.4 to 5.3 min each on 32 vCPUs (AMD EPYC), summing to 25 min.", "BoltzTraP2, band interpolation and Boltzmann transport, 3 runs (42 atoms, 32 bands): from 42 s (1,820 irreducible k-points) to 2.2 min (3,636 irreducible k-points) on 4 vCPUs, summing to 4.4 min.", "BoltzTraP2, band interpolation and search for valleys (42 atoms, 32 bands, 456 irreducible k-points): 4 s on 4 vCPUs (Intel Xeon).", "Together these used 91 vCPU-hours."]}}